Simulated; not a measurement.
{"formula": "Rb2Zn5As4", "space_group": "Cmcm", "property": "refractive index and optical absorption", "method": {"name": "r²SCAN by independent particles, moved to HSE06's gap, without excitons, local fields, phonons or spin–orbit coupling", "program": "dft", "known_error": "In our tests on 54 crystals with direct gaps over 1.2 eV, it missed the refractive index measured below the gap by 3% on average, while Abbe numbers were about a quarter too high, and absorption near the edge was often only half the measured."}, "notes": ["The onsets share the error of HSE06's gap. In our tests on 150 semiconductors to which it gave 1 to 4 eV, HSE06 missed the measured gap by 0.3 eV on average, and was up to about 1 eV too narrow in ionic ones."], "caution": "Some of these results are doubtful; see the notes after them.", "structure": {"cell": {"a": 11.647, "b": 7.105, "c": 11.745}, "sites": [["Rb", "8e", 0.2174, 0, 0], ["Zn", "4c", 0, 0.0111, 0.25], ["Zn", "8f", 0, 0.344, 0.6082], ["Zn", "8g", 0.1442, 0.3845, 0.25], ["As", "8f", 0, 0.2819, 0.0999], ["As", "8g", 0.1559, 0.7583, 0.25]], "relaxed_in": "r²SCAN", "starting_structure": "a measured one from the Crystallography Open Database"}, "values": {"refractive_index_at_long_wavelengths": 3.39, "electronic_permittivity": 11.5, "refractive_index_at_589_nm": 4.28, "refractive_index_at_589_nm_by_polarisation": {"along a": 4.17, "along b": 4.47, "along c": 4.21}, "birefringence_at_long_wavelengths": 0.093, "birefringence_at_589_nm": 0.297, "abbe_number": null, "onset_of_direct_absorption_at_1_per_μm_eV": 1.39, "onset_above_band_gap_eV": 0.4, "onset_of_direct_absorption_at_10_per_μm_eV": 1.93, "direct_absorption_at_589_nm_per_μm": 18, "efficiency_of_an_ideal_solar_cell_0.5_μm_thick_by_direct_absorption_percent": 21.2}, "ground_state": {"method": "r²SCAN", "program": "dft", "energy_above_hull_meV_per_atom": 4, "magnetic_order": "none"}, "notes_on_the_results": {"notes": ["Every transition is moved up by 0.32 eV, which makes the least direct gap 1.34 eV, as in HSE06. The band gap in HSE06 is 1.00 eV, and without phonons nothing is absorbed between the two.", "The transition across r²SCAN's least direct gap, at Γ, is allowed: its Kane energy 2|p|²/m is 7.28 eV, as a mean over polarisations (11 along a, 0.00 along b and 11 along c). That is summed over the 2 transitions within about 0.03 eV of the lowest. Another strong transition lies only 0.06 eV higher, and isn't counted.", "The polarisations' onsets lie close together: their spread, from where one reaches 1 per μm to where all do, is 0.04 eV.", "Up to 8 eV, the mean ε₂, smoothed by 0.1 eV, has a peak of 18 at 3.7 eV.", "Light of 589 nm lies above the direct gap, so the index there is the real part of a complex one, which we haven't tested and which can change fast with the wavelength. The mean index doesn't rise from 656 nm to 486, where it is 4.27 and 3.98, so it has no Abbe number.", "Sunlight (AM1.5G) offers 48.3 mA/cm² above the band gap of 1.00 eV, of which a film 500 nm thick on a mirror, with no reflection at its front, absorbs 32.9 by direct transitions. With only the radiative loss of a perfect absorber with that gap, a film's efficiency would be 21.2%. With so indirect a gap a real film also absorbs with a phonon's help, as silicon does, and could be far more efficient.", "Spin–orbit coupling, which is left out, narrows the band gap by 0.07 eV, and may move the onsets by as much.", "The remaining notes are on the crystal's structure and ground state.", "At its size, the gap in r²SCAN is typically 20 to 40% too narrow, by our tests, and can be under half the real one."]}, "run_times": {"this_property": ["HSE06 single point with band energies (22 atoms, 32 k-points, bands at 5 k-points): 65 s on 32 vCPUs (AMD EPYC).", "r²SCAN single point with independent-particle optics, 2 runs (22 atoms, 75 k-points): 58 s (1 k-point for the optics, 32 empty bands) and 23 min (91 empty bands, k·p interpolation between the k-points) on 4 vCPUs (AMD EPYC).", "Together these used 2.2 vCPU-hours."]}}